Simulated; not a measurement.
{"formula": "La2SiO5", "space_group": "P2_1/c", "property": "vacancy", "of": {"defect": "O vacancy", "site": ["O", "4e", 0.4087, 0.7412, 0.0529], "charge": 0}, "method": {"name": "r²SCAN supercell, relaxed in a fixed cell", "program": "dft", "known_error": "In 25 pure metals the vacancy's energy was 0.3 eV from the measured one on average and up to 1.1 eV off, and O's in twelve oxides 0.8 eV and up to 1.9; no alloy or metallic compound was checked, and of magnetic compounds only two oxides, whose O vacancies were 0.3 and 0.9 eV too high."}, "notes": ["It is in a supercell of 96 atoms that repeats every 10.3 Å.", "In the compound the chemical potential of O is at most its element's, and wherever it is lower, the vacancy costs less by as much.", "Only the neutral defect was calculated, though in a crystal with a gap a charged one may cost less.", "An element's sites are numbered in the order in which the structure lists them.", "The remaining notes are on the crystal's structure and ground state.", "The gap in r²SCAN is typically 20 to 30% too narrow, by our tests."], "caution": "The crystal's structure or ground state is in some doubt; see the notes after the results.", "values": {"formation_energy_with_its_atom_put_in_its_element_eV": 5.8, "the_same_with_no_atom_moved_eV": 6.1, "element_as": "O₂ molecules", "change_of_net_moment_muB": 0.0}, "structure": {"cell": {"a": 9.307, "b": 7.591, "c": 7.023, "beta": 108.86}, "sites": [["La", "4e", 0.0106, 0.125, 0.233], ["La", "4e", 0.3895, 0.1566, 0.0947], ["Si", "4e", 0.299, 0.5755, 0.0421], ["O", "4e", 0.112, 0.1269, 0.9531], ["O", "4e", 0.1207, 0.6313, 0.9944], ["O", "4e", 0.2916, 0.0725, 0.3674], ["O", "4e", 0.3656, 0.0372, 0.7515], ["O", "4e", 0.4087, 0.7412, 0.0529]], "relaxed_in": "r²SCAN", "starting_structure": "a calculated one from the Materials Project"}, "ground_state": {"method": "r²SCAN", "program": "dft", "energy_above_hull_meV_per_atom": 0, "magnetic_order": "none"}, "notes_on_the_results": {"notes": ["Of the sites that DFT relaxed, the cheapest is O5.", "Relaxing moves the nearest atom, Si, by 0.13 Å inwards.", "The crystal's gap in r²SCAN is 5.10 eV, and the vacancy leaves 2.0 electrons in it, about 1.9 eV above the valence band.", "A learned potential (PET-OMat) gave DFT its first guesses, and found no other low minimum by pushing the atoms around this vacancy. Also relaxed: O4, 0.36 eV higher (its largest move is Si's 0.21 Å and its highest filled level lies about 1.9 eV above the valence band); O3, 0.41 eV higher (its largest move is Si's 0.23 Å and its highest filled level lies about 1.9 eV above the valence band); O2, 0.46 eV higher (its largest move is Si's 0.19 Å and its highest filled level lies about 1.8 eV above the valence band); O1, 1.44 eV higher.", "The remaining notes are on the crystal's structure and ground state.", "Learned potentials relaxed some other structures of this formula and put them higher, and DFT didn't calculate them, so one may still be lower."]}, "run_times": {"this_property": ["The learned potential PET-OMat, relaxations of a supercell with a vacancy (95 atoms, 5 defect positions): 93 s on 16 vCPUs (AMD EPYC).", "r²SCAN relaxation in a fixed cell, 6 runs (8 k-points): from 52 s to 1.7 min (both of those: 95 atoms, 6 steps) on 16 vCPUs, summing to 7.0 min.", "r²SCAN single point, 17 runs: from 11 s (32 atoms, 36 k-points) to 3.4 min (95 atoms, 8 k-points, spin-polarised) on 16 vCPUs, summing to 20 min.", "r²SCAN single point (32 atoms, 24 k-points): 22 s on 4 vCPUs (AMD EPYC).", "Together these used 7.7 vCPU-hours.", "Its runs, timed or not, include those on the perfect crystal, but not any shared ones behind its element's energy."]}}